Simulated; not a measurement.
{"formula": "Ba2SmInTe5", "space_group": "Cmc2_1", "property": "the gap in a hybrid that is tuned to an exact condition in this crystal", "method": {"name": "an optimally tuned hybrid, starting from the crystal as relaxed in r²SCAN+rVV10", "program": "Our DFT code; Quantum ESPRESSO 7.5 and the patched development version 8.0dev_s227 for the tuning; Wannier90 4.0.3", "run_in": "an optimally tuned hybrid", "in_general": "It is a PBE-based variant of Wing et al.'s hybrid (arXiv:2012.03278). Exact exchange has a share 1/ε∞ at long range. At short range it is tuned until removing an electron from a valence Wannier function costs its level's depth. Elements beyond Ni bring spin–orbit coupling. On 16 simple solids' measured cells, ours missed measured gaps by 0.13 eV on average, 0.4 at worst, allowing for omitted zero-point motion. Quantum ESPRESSO gives the energies, Wannier90 the function, pydefect the images' term and our DFT code the bands. Our own scripts find the share and the function's level and spread, and take spin–orbit coupling and off-mesh edges from a simpler hybrid.", "caveats": ["With r²SCAN's permittivity in place of a hybrid's, this version's gaps lay 0.1 eV under the published method's on average in 16 solids, and 0.3 eV under at most.", "Our PAW files hold the 4f electrons of Sm in the core, as those of a trivalent ion, so its 4f moments and levels are left out unless a method treats that shell by name."]}, "notes": ["The crystal as relaxed in r²SCAN+rVV10 was calculated, with no atom moved, in a hybrid based on PBE whose share of exact exchange changes smoothly with the distance between electrons, from one value to another, and is half-way at 1.3 Å. That distance, set by a range parameter of 0.2 per bohr, is held fixed. Quantum ESPRESSO and Wannier90 tuned the share, and our DFT code gave the bands.", "The 4f electrons of Sm are held in the core, so this is the gap between the other bands, and any 4f level inside it is missed. The hybrid's stated error wasn't measured on such crystals.", "Our DFT code can't include spin–orbit coupling with that core, and with Te present the coupling may narrow the gap, by anything from next to nothing to some tenths of an eV or more."], "values": {"band_gap_by_the_optimally_tuned_hybrid_in_eV": 1.76, "excess_of_the_least_direct_gap_over_the_band_gap_by_the_optimally_tuned_hybrid_in_eV": 0, "tuned_share_of_exact_exchange_at_short_range_in_%": 36.7, "spread_of_the_Wannier_function_that_it's_tuned_on_in_Å²": 3.73}, "structure": {"cell": {"a": 4.571, "b": 20.313, "c": 14.19}, "sites": [["Ba", "4a", 0, 0.1186, 0], ["Ba", "4a", 0, 0.1292, 0.3657], ["Sm", "4a", 0, 0.2091, 0.6646], ["In", "4a", 0, 0.4437, 0.2482], ["Te", "4a", 0, 0.0474, 0.6315], ["Te", "4a", 0, 0.2923, 0.018], ["Te", "4a", 0, 0.3107, 0.3204], ["Te", "4a", 0, 0.358, 0.6808], ["Te", "4a", 0, 0.4959, 0.9205]], "relaxed_in": "r²SCAN+rVV10", "starting_structure": "a measured one from the Crystallography Open Database"}, "notes_on_the_results": {"notes": ["At long range the share is 13.0%, the inverse of the electronic permittivity, which by perturbation theory in r²SCAN is 7.70, the mean of the principal values 7.17, 7.81 and 8.13.", "The share at short range was tuned on a Wannier function of the topmost isolated valence bands (14 per formula unit). Of the functions nearest to Te, which make up 97% of the levels near the valence top, it had the highest mean level in a first trial. Its centre is at Te, and its spread is 3.73 Å².", "In exact theory, taking an electron out of the highest filled level costs just that level's depth. A solid's bands are too spread out to show whether a hybrid obeys this, so it is asked of the function. In a cell of 54 atoms, with 0.21 eV added for the hole's periodic images, taking the electron out cost 0.14 eV more than the depth at a share of 25%, and 0.02 eV more than the depth at a share of 35%. A straight line through those gives the tuned share, 36.7%. An error of a tenth in the images' term would move that by 1.8 points.", "Band gap in the tuned hybrid, without spin–orbit coupling: 1.76 eV, direct, at Γ."]}, "run_times": {"this_calculation": ["Our DFT code, r²SCAN DFPT permittivity and Born charges with their ground state (18 atoms, 40 k-points, 192-point k-mesh for the field's response in a reduced basis): 10 min on 16 vCPUs (AMD EPYC).", "pydefect, image-charge correction: 2 s on 4 vCPUs (AMD EPYC).", "Our DFT code, PBE-based global hybrid single point with band energies (18 atoms, 24 k-points, bands at 2 k-points): 3.4 min on 32 vCPUs (AMD EPYC).", "Our DFT code, range-separated hybrid single point (18 atoms, 24 k-points): 3.0 min on 32 vCPUs (AMD EPYC)."]}}